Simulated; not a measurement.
{"material": "amorphous Zr₃₁Cu₂₇Mo₂₆N₁₆", "nominal_atomic_percent": {"Cu": 27.0, "Mo": 26.0, "N": 16.0, "Zr": 31.0}, "how_its_cells_were_made": "The learned potential PET-MAD-S 1.6 cooled 6 melts of about 100 atoms (starting temperature 3200 to 3800 K) at 70 to 83 K/ps, with its pressure corrected to DFT's, to 45% of their starting temperature, and then to 300 K in a few ps. VASP, in r²SCAN at one k-point, without spin, then relaxed each glass's atoms and volume at 0 K. Springs keep nitrogen atoms from pairing while a cell is hot, so a real melt might lose that nitrogen as gas. So fast a quench leaves more disorder than a real glass has, and the composition may really crystallise or unmix.", "cell": "Number 6 of 6. One cell's values scatter about the glass's.", "atoms_in_the_cell": {"Cu": 28, "Mo": 27, "N": 16, "Zr": 32}, "structure": {"method": "A learned potential's quench, relaxed in r²SCAN by VASP.", "cubic_cell_side_angstrom": 11.672, "positions_angstrom": {"Cu": [[9.69, 10.28, 4.93], [8.67, 0.96, 5.34], [10.92, 0.66, 4.36], [1.97, 10.59, 1.06], [10.63, 8.1, 5.11], [2.47, 3.62, 9.31], [6.09, 2.25, 10.51], [6.66, 4.88, 2.13], [9.82, 3.01, 4.88], [8.52, 1.56, 9.56], [9.29, 10.1, 0.15], [4.62, 4.4, 3.22], [8.23, 0.1, 7.59], [3.9, 11.48, 7.99], [8.81, 4.14, 3.1], [2.63, 5.43, 7.44], [4.12, 3.48, 11.06], [3.99, 5.33, 9.56], [9.69, 0.72, 0.02], [11.65, 9.82, 11.49], [6.13, 0.43, 9.01], [1.83, 2.86, 11.5], [4.34, 2.38, 8.47], [8.22, 2.51, 7.11], [7.76, 6.71, 3.15], [4.43, 11.07, 5.54], [8.15, 8.06, 5.09], [0.98, 6.81, 5.88]], "Mo": [[7.08, 10.71, 5.3], [5.29, 9.66, 9.77], [2.64, 4.88, 4.94], [11.27, 11.27, 1.93], [5.92, 9.81, 7.31], [7.5, 7.21, 9.17], [4.19, 7.5, 11.0], [0.79, 2.77, 4.64], [0.19, 4.15, 8.61], [3.73, 1.89, 4.27], [0.52, 9.65, 3.71], [3.79, 0.59, 1.62], [3.05, 6.66, 3.2], [5.58, 0.28, 3.36], [5.24, 2.46, 1.42], [5.09, 7.15, 1.71], [2.34, 2.88, 6.77], [7.74, 10.21, 9.68], [4.35, 9.74, 0.44], [1.42, 1.24, 8.9], [11.0, 2.53, 10.42], [0.75, 0.64, 11.29], [1.48, 0.76, 3.02], [3.33, 5.44, 0.79], [9.86, 5.81, 4.6], [11.64, 4.5, 6.19], [4.75, 3.85, 5.9]], "N": [[8.0, 9.9, 1.7], [4.59, 8.06, 3.66], [2.21, 6.53, 11.14], [0.41, 11.52, 7.68], [10.62, 8.83, 8.5], [10.12, 3.95, 0.15], [1.96, 9.76, 5.36], [1.87, 8.83, 8.2], [8.3, 5.57, 8.1], [1.66, 8.14, 3.08], [8.29, 6.49, 11.01], [11.13, 6.89, 1.11], [6.97, 1.36, 2.02], [11.18, 5.99, 9.54], [5.89, 5.41, 6.67], [7.45, 3.63, 10.32]], "Zr": [[1.49, 6.99, 9.19], [5.49, 6.54, 4.81], [6.28, 5.29, 11.23], [7.96, 4.94, 6.06], [8.57, 0.05, 2.73], [10.16, 6.57, 7.58], [6.86, 2.69, 3.84], [9.83, 8.57, 2.32], [10.94, 2.68, 1.92], [8.71, 9.13, 7.49], [3.82, 0.82, 10.58], [6.69, 11.45, 0.35], [2.28, 9.99, 9.87], [5.82, 1.39, 6.51], [2.25, 3.56, 2.33], [5.15, 6.97, 7.92], [9.21, 4.73, 9.89], [10.14, 7.86, 10.42], [0.27, 6.12, 3.17], [3.16, 8.62, 6.6], [6.47, 4.16, 8.45], [0.25, 9.51, 6.99], [10.58, 11.1, 9.35], [1.87, 0.2, 5.94], [9.3, 5.74, 1.14], [10.85, 1.68, 7.12], [1.45, 7.99, 0.91], [8.13, 2.75, 0.58], [6.45, 9.2, 3.13], [3.31, 9.71, 3.43], [7.28, 8.27, 0.3], [0.39, 5.21, 11.55]]}}, "density": {"method": "The volume that VASP's r²SCAN gave after the learned potential's quench.", "known_error": "Against 31 measured amorphous metals it was 3% high on average, and its root-mean-square error in a change was 9%.", "g_per_cm3": 7.85}, "resistivity": {"method": "Calculated by the Kubo–Greenwood formula, in r²SCAN without spin, by our plane-wave PAW DFT code, at 500 eV on a shifted 3×3×3 mesh. The formula's delta function is broadened to a half-width of 0.1 eV at 1/e of its height. The conductivity is averaged over the axes. The structure is VASP's relaxed one, with no thermal motion, so the temperature enters only by the Fermi function. Spin–orbit coupling, localisation beyond the cell, and a real sample's impurities, voids and surfaces are left out.", "known_error": "It narrowly missed our bar on 93 measured amorphous metals with under 40% of Mn, Fe and Co. It was about 10% low on average, and the root-mean-square error of the logarithm was 26% (32% among films), against 53% for one constant. By a split made afterwards, the 71 that are based on transition metals give 21% against 28%, with 83% of clearly different pairs in the right order, where our bar is 85%. All ten that measure over 300 µΩ cm came out at 0.4 to 0.7 of that. Only one of the 93 held nitrogen, and none was a boride or phosphide of an early transition metal.", "at_300_k_microohm_cm": 184.0, "at_other_broadenings_microohm_cm": {"0.05 eV": 179.0, "0.2 eV": 179.0, "0.4 eV": 175.0}, "notes_on_the_results": {"cautions": ["Among the checked alloys that were calculated at 100 to 200 µΩ cm, one constant did as well as this method (22%), so a small difference from another such alloy may not be real."]}}, "density_of_states": {"method": "Our sums over the same levels, in r²SCAN without spin, by our plane-wave PAW DFT code, each broadened by exp(−x²/s²) with s = 0.15 eV, and counting both spins.", "known_error": "It wasn't checked against measurements. A measured Sommerfeld coefficient is larger than the bare one, by the electrons' coupling to vibrations and spins.", "at_the_fermi_level_per_ev_and_atom": 0.58}, "run_times": ["r²SCAN ground state and Kubo–Greenwood sums in our DFT code (103 atoms): 331 s on 16 vCPUs (AMD EPYC)."]}